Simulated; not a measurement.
{"formula": "BaPtIn3", "space_group": "I4mm", "property": "orbital make-up of the electronic states", "method": {"name": "r²SCAN, with Löwdin's projections of the states", "program": "our DFT code", "known_error": "In our tests on 61 crystals, our DFT code and VASP agreed within 0.05 eV on a centre and 1 point on a share nine times in ten, but another choice of orbitals often changes a share by 10 to 60% of itself, and typically moves a centre by 0.1 eV, or by 0.3 for an early metal's d and 0.7 for a metal's p."}, "notes": ["Our DFT code projects the states on free atoms' orbitals, made orthogonal by Löwdin's method, and our own script averages over energy, so counts and shares are approximate.", "A shell's centre is the mean energy of the middle 80% of its filled states, over all its element's atoms, and its marks are the means around their 10% and 90% points. Its count includes its share of the bonds, so a formally empty shell has one too.", "Energies are from the Fermi level, and states are counted down to −12 eV, or −17 for Ba 5p, In 5s and In 5p. A shell may have gaps between its marks, so its centre is a mean and needn't be a level. Weight in a distant band can pull a mark far out, and the centre too.", "Densities of states are of both spins, and are converged to about 5%, except beside narrow peaks and in dips. Those at the Fermi level are averaged over about 0.1 eV, so beside a steep edge they take in its tail.", "The rest of the states lies in shells that aren't named, such as most elements' outer s, or in no orbital, as between the atoms. Most metals' empty p shells aren't projected on, so their neighbours' counts and shares take in part of that weight.", "The empty d shell of Ba is projected on for the shares, and not for the counts.", "The d shell of Ba is wide enough to take in part of the neighbours' states, so its weight at the Fermi level can be too high.", "These states are calculated without spin–orbit coupling, which would split Ba 5p, In 5p and Pt 5d."], "caution": "The crystal's structure or ground state is in some doubt; see the notes after the results.", "values": {"filled_shells": {"Ba 5p": {"electrons_per_atom": 5.9, "centre_eV": -13.64, "lower_mark_eV": -13.8, "upper_mark_eV": -13.1}, "Pt 5d": {"electrons_per_atom": 9.1, "centre_eV": -2.94, "lower_mark_eV": -4.1, "upper_mark_eV": -1.7}, "In 5s": {"electrons_per_atom": 1.2, "centre_eV": -5.38, "lower_mark_eV": -8.0, "upper_mark_eV": -1.5}, "In 5p": {"electrons_per_atom": 2.2, "centre_eV": -2.68, "lower_mark_eV": -7.4, "upper_mark_eV": -0.4}}, "states_at_the_fermi_level_per_eV_per_atom": 0.49, "mean_states_per_eV_per_atom_in_ranges_from_the_fermi_level": {"−1.5 to 0 eV": 0.54, "−0.3 to 0 eV": 0.49, "0 to 0.3 eV": 0.48, "0 to 1.5 eV": 0.37}, "shares_at_the_fermi_level_percent": {"In 5p": 53, "Ba 5d": 22, "Pt 5d": 12, "In 5s": 8, "the rest": 6}, "states_at_the_fermi_level_per_eV_per_atom_of_its_element": {"Ba 5d": 0.54, "Pt 5d": 0.29, "In 5s": 0.061, "In 5p": 0.43}}, "structure": {"cell": {"a": 4.807, "c": 11.688}, "sites": [["Ba", "2a", 0, 0, 0], ["Pt", "2a", 0, 0, 0.3714], ["In", "2a", 0, 0, 0.6004], ["In", "4b", 0, 0.5, 0.26]], "relaxed_in": "r²SCAN", "starting_structure": "a calculated one from the Materials Project"}, "ground_state": {"method": "r²SCAN", "program": "our DFT code", "energy_above_hull_meV_per_atom": 11, "magnetic_order": "none"}, "notes_on_the_results": {"notes": ["Within 1.5 eV of the Fermi level the density of states, per eV and atom and averaged over about 0.1 eV, is highest (0.68) at −0.45 eV. Within 1.5 eV of the Fermi level it is lowest (0.26) at +1.35 eV.", "The remaining notes are on the crystal's structure and ground state.", "The crystal lies 11 meV per atom above another structure of this formula, one built by analogy with a form of BaPdPtIn₂, in space group P4/nmm."]}, "run_times": {"this_property": ["Our DFT code, r²SCAN single point with density of states, 2 runs (5 atoms, 8×8×8 k-mesh, 15×15×15 k-mesh for the density of states): 66 to 75 s each on 4 vCPUs (AMD EPYC).", "Of these, the runs added for the analysis of the shells (methods run: r²SCAN) used 5.0 vCPU-minutes.", "Of these, the runs added for the analysis of the Fermi level (methods run: r²SCAN) used 4.4 vCPU-minutes.", "A calculation may also rest on runs that weren't added for it."]}}